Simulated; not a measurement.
{"step": "Ir(CH2CHCH2)3* → Ir(CH2CHCH2)2(CH2CHCH)* + H*", "covered_by": "CH2CHCH2*, 5 in the cell, or 3.1 a nm²", "face": "Ir(111)", "about": "Part of a network of reactions for the thermal atomic layer deposition of Ir on itself. The slab was cut from the crystal at rev-vdW-DF2's lattice (a = 3.859 Å), and is 11.1 Å thick, with its lowest 67% of atoms held. In rev-vdW-DF2's tests of this slab with Cl, CO and an adatom, a finer k-mesh than the energies' moved an energy of adsorption by up to 0.02 eV (1.0%), a wider cell (where the site was the same) by 0.05 eV (2.3%), and more held layers by 0.06 eV (2.9%), where the percentages are of those energies' mean size.", "method": "Plane-wave PAW DFT in our DFT code. rev-vdW-DF2 made the structures and vibrations, from starts that learned potentials proposed, and r²SCAN+rVV10, optB88-vdW and RPBE are single points on those structures. optB88-vdW is close kin to rev-vdW-DF2, so their agreement shows little. RPBE has no dispersion, so it binds large fragments too weakly, to the slab and to each other. A star marks what is adsorbed. Energies are electronic, with no zero-point energy unless they say so. PET-MAD ran with D3 dispersion. The slab is Ir150, with its lowest 100 atoms held, in a cell of 1.61 nm² by 32.5 Å, with a dipole correction. Its k-mesh is 2×2 shifted for structures and 3×3 shifted for energies, which are extrapolated from a Gaussian smearing of 0.2 eV. Each energy had a search for lower electronic states. rev-vdW-DF2's also tested for a magnet, and the other methods have spin only where it found one. In a bond or a structure the slab's atoms are marked (s) and the layer's (l), and z is from the slab's highest atom under the layer alone. Atoms count as bonded within 1.22 times the sum of their covalent radii plus 0.1 Å, and hollows of different stacking aren't told apart. Wavenumbers are with the slab held still, so by the reduced mass the stretch of a bond to one of its atoms is too low, by up to about half where that atom is much the lighter. The layer is held still too, so the stretch of a heavy atom's bond to one of its light atoms can be several times too low. The layer's copies are spectators, and whatever the equation names is added to them. Every structure has that same count, which stay whole on the slab but are arranged anew, and its energy is taken against the layer alone, as its own search arranged it, which needn't be the lowest way. What is added can squeeze the spectators into the rest of a small cell, which can cost more than on a wide face at this coverage. Only a metal atom that is added, bare or in a complex, may bond to spectators, and not if one of its ligands is their like. Any other bond to one counts as another species, and so as another step. Whether such a layer would form, or last at a process's temperature, isn't tested here. Each reactant and product is at its lowest found, in a cell of its own with the whole layer. But Ir(CH2CHCH2)3* was sought by landing the free molecule, so a lower form may lie behind a barrier. A path may pass through such a form, and the values still count from the given one.", "the_layer_alone_in_rev-vdW-DF2": {"copies_by_their_bonds": {"C to 1 Ir (×3)": 5}}, "search": "The learned potential PET-MAD began 18 scans and 40 guesses with the bonds half made, tried tops in 80 further arrangements of the spectators, and refined the lowest. A further search put DFT's top on the clean face among the spectators. Another search began from a low pose of Ir(CH2CHCH2)3* that DFT had relaxed, and DFT also tried pulling that apart. DFT tried only the lowest few paths, and a lower one may exist. Moves between sites, of the spectators too, are taken to be faster than the step.", "known_errors": ["Against 15 barriers of small molecules on Ru, Rh, Ir and NiAl, derived from measurements (three are those of functionals that match molecular beams, one of them RPBE), the mean absolute error was 0.41 eV (46% of the mean size) in rev-vdW-DF2, 0.50 (55%) in r²SCAN+rVV10, 0.35 (39%) in optB88-vdW and 0.16 (18%) in RPBE. On average rev-vdW-DF2 put the 7 from the gas 0.56 eV (77%) too low, the 5 splittings on the surface 0.29 eV (31%) too low and the 3 recombinations 0.28 eV (22%) too high. In rev-vdW-DF2, 29 differences between them of over 0.2 eV (0.87 on average) were 58% off, and 86% had the right sign. So rev-vdW-DF2 missed our pass mark (0.2 eV and 25%, with differences under 50% off and 85% right in sign). RPBE met it. Trends between faces are barely tested. No measured case had a halogen, a precursor or a large ligand, or was on Mo or a silicide.", "In all 26 whole reactions that were checked against tabulated enthalpies (of metal halides, carbonyls and RuO₄), all four methods put the way from the gaseous precursor to the film too far uphill, by a mean 1.6 to 1.9 eV a molecule (47% to 57% of the mean size). Their spread doesn't show this error, and how it's shared among the steps is unknown.", "That check is of clean faces. Among spectators only two values were checked, water's binding among O on Ru and CO's barrier to burning among O on Rh (with 0.44 of a layer, against the measured 0.5), and the mean absolute error was 0.18 eV (20% of the mean size) in rev-vdW-DF2, 0.33 (37%) in r²SCAN+rVV10, 0.18 (21%) in optB88-vdW and 0.27 (30%) in RPBE. These are too few for a pass.", "A lower arrangement may exist. A fragment that is no step's reactant has seldom had such a start.", "Of 161 random states and tops on covered faces, a search twice as long from another seed found one lower by over 0.1 eV for 29 (18%), by 1.12 eV at most, and only a higher one for 25. It found one for 1 of the 2 that had none.", "In 14 random cases with no spin in the narrower cells, VASP's r²SCAN+rVV10 gave the saddles' heights over their two ends within 0.008 eV of this program's on average (1.0% of their mean size), and 0.04 eV at worst."], "outcome": "The top is a saddle that was converged on DFT's forces, with a negative curvature along its mode. DFT relaxations from its two sides gave the structures before and after it. Those could stop at 0.05 eV/Å, so either may be a shelf and no true minimum.", "top_above_the_reactants_eV": {"covered": {"rev-vdW-DF2": 0.55, "r²SCAN+rVV10": 0.55, "optB88-vdW": 0.62, "RPBE": 0.46, "range": "0.16 eV, 29% of their mean size (0.07 eV without RPBE)"}, "clean": {"rev-vdW-DF2": 0.33, "r²SCAN+rVV10": 0.24, "optB88-vdW": 0.4, "RPBE": 0.85}}, "top_above_the_free_molecule_eV": {"covered": {"rev-vdW-DF2": -0.36, "r²SCAN+rVV10": -0.67, "optB88-vdW": -0.27, "RPBE": 2.28, "range": "2.95 eV, 330% of their mean size (0.40 eV without RPBE)", "signs": "differ, but only by RPBE's"}, "clean": {"rev-vdW-DF2": -1.14, "r²SCAN+rVV10": -1.56, "optB88-vdW": -1.13, "RPBE": 0.9}}, "rise_of_the_top_from_the_clean_face_eV": {"rev-vdW-DF2": 0.78, "r²SCAN+rVV10": 0.89, "optB88-vdW": 0.86, "RPBE": 1.37, "range": "0.59 eV, 61% of their mean size (0.11 eV without RPBE)", "signs": "agree"}, "rates": {"about": "By transition-state theory, at kT/h over the highest in free energy of the top and the two sides, with no tunnelling, diffusion or count of equivalent paths. Where two fragments meet, a constant is per site, and is to be multiplied by both coverages. The adsorbate's atoms vibrate harmonically on a rigid slab, with imaginary modes and those under 50 cm⁻¹ raised to that, which understates the entropy of what is loosely bound. They leave out the layer's own vibrations and the entropy of its arrangements. The products apart have no energy here, so no rise to them is counted.", "°C": [200, 300, 400], "forward": {"rev-vdW-DF2_zero_point_change_to_the_top_eV": -0.11, "rev-vdW-DF2_prefactor_over_the_top_at_300_°C_per_s": "6.3e+12", "log10_rate_constant_per_s": {"rev-vdW-DF2": [8.1, 9.0, 9.6], "r²SCAN+rVV10": [8.1, 9.0, 9.6], "optB88-vdW": [7.3, 8.3, 9.0], "RPBE": [9.0, 9.7, 10.2], "range": [1.7, 1.4, 1.2], "range_without_RPBE": [0.8, 0.7, 0.6]}}, "from_the_gas": {"about": "Of an ideal gas that is trapped at every collision, and then either leaves or takes this step, on 15 sites a nm². It assumes a free way to where the path begins, which may be a ready hole in the layer, so the real chance may be orders of magnitude lower.", "collisions_per_site_and_s_at_10_Pa": [4500.0, 4100.0, 3800.0], "log10_chance_per_collision_if_the_way_in_is_free": {"rev-vdW-DF2": [-1.1, -1.8, -2.3], "r²SCAN+rVV10": [0.0, 0.0, -0.3], "optB88-vdW": [-2.0, -2.6, -3.0], "RPBE": [-29.2, -25.0, -22.0], "range": [29.2, 25.0, 21.7], "range_without_RPBE": [2.0, 2.6, 2.7]}}}, "in_rev-vdW-DF2": {"apart": {"Ir(CH2CHCH2)3*": "C to 1 Ir (×2)"}, "along_the_path": {"before": {"eV_against_the_top_on_the_structures_mesh": -0.18, "parting_C15–H17_Å": 1.15, "bonded": "C to 1 Ir (×2); H to 1 Ir"}, "top": {"eV_against_the_top_on_the_structures_mesh": 0.0, "parting_C15–H17_Å": 1.53, "bonded": "C to 1 Ir; C to 2 Ir; H to 1 Ir"}, "after": {"eV_against_the_top_on_the_structures_mesh": -0.33, "parting_C15–H17_Å": 2.83, "bonded": "C to 1 Ir; C to 2 Ir; H to 2 Ir"}}, "at_the_top": {"bonds_to_the_slab_Å": {"C10–Ir(s)": [2.14], "C15–Ir(s)": [2.11, 2.19], "H17–Ir(s)": [1.65]}, "own_bonds_Å": {"Ir1–C2": 2.16, "Ir1–C5": 2.13, "C2–C5": 1.43, "Ir1–C7": 2.18, "C5–C7": 1.43, "Ir1–C13": 2.15, "C10–C13": 1.5, "C13–C15": 1.51, "Ir1–C18": 2.16, "Ir1–C21": 2.13, "C18–C21": 1.43, "Ir1–C23": 2.17, "C21–C23": 1.43}, "bader_charge_e": -0.24, "bader_charges_e": {"Ir1": 0.52, "C2": -0.11, "C5": -0.1, "C7": -0.15, "C10": -0.1, "C13": -0.03, "C15": -0.22, "C18": -0.11, "C21": -0.1, "C23": -0.15}, "work_function_eV": {"the_layer_alone": 4.1, "with_it": 4.22}, "wavenumbers_cm-1": "687i 30 38 53 80 101 130 134 176 189 211 228 309 352 365 383 401 419 427 482 487 547 556 588 628 653 702 752 754 781 785 858 865 896 897 899 915 933 935 938 966 991 999 1033 1044 1072 1117 1172 1176 1180 1194 1199 1272 1369 1373 1400 1445 1449 1455 1457 1961 2918 2945 2975 2998 3005 3006 3011 3012 3023 3057 3085 3100 3104 3109", "to_the_nearest_spectators_Å": ["H14–H(l) 1.79", "H17–H(l) 2.00", "H22–H(l) 2.21"], "structure_Å": "Ir1 0.00 0.00 4.40; C2 -1.16 1.74 4.93; H3 -1.28 1.68 6.02; H4 -2.07 2.02 4.39; C5 0.10 2.13 4.37; H6 0.14 2.59 3.38; C7 1.30 1.65 4.99; H8 1.35 1.59 6.08; H9 2.26 1.80 4.49; C10 -1.87 -0.91 2.00; H11 -2.88 -0.81 2.42; H12 -1.51 -1.92 2.22; C13 -0.94 0.17 2.47; H14 -1.49 1.11 2.56; C15 0.22 0.42 1.55; H16 1.06 0.92 2.05; H17 0.79 -0.99 1.56; C18 -1.20 -1.72 4.92; H19 -2.11 -1.97 4.36; H20 -1.34 -1.67 6.00; C21 0.05 -2.13 4.37; H22 0.11 -2.61 3.39; C23 1.24 -1.67 5.01; H24 1.26 -1.58 6.11; H25 2.22 -1.87 4.56; Ir(s) -1.94 -0.90 -0.14; Ir(s) 0.82 -0.90 -0.09; Ir(s) -0.49 1.47 -0.15; H(l) -3.24 1.49 2.50; H(l) 2.54 -1.07 2.52; H(l) 0.07 -4.49 2.23"}}, "notes": ["The two faces' tops are bound in unlike ways, so their difference includes a change of path.", "In RPBE the reactant lies above the free molecule at this structure, so barriers and rates from that state mean little there."], "doubts": ["The barrier to getting through the layer from the gas has no estimate here, and may be what limits this step."], "run_times": ["a search for a fragment's layers with the learned potential PET-MAD (246 atoms): 9,008 s on 16 vCPUs (AMD EPYC).", "anneals by molecular dynamics, and relaxations with a learned potential, and not DFT (190 atoms): 120 s on one shared H100.", "relaxations with a learned potential, and not DFT (190 atoms): 2 s on one shared H100.", "rev-vdW-DF2 relaxation of a slab in our DFT code, 4 runs (190 atoms): 418 to 828 s each on 16 vCPUs (Intel Xeon).", "a run of our DFT code that needed more memory, 2 runs (190 atoms): 377 to 588 s each on 16 vCPUs (AMD EPYC, Intel Xeon).", "rev-vdW-DF2 single point on a slab in our DFT code, with a search for lower electronic states, 3 runs (190 to 215 atoms): 976 to 2,259 s each on 32 vCPUs (AMD EPYC, Intel Xeon).", "a search for a fragment's poses with the learned potential PET-MAD (175 atoms): 2,022 s on 16 vCPUs (AMD EPYC).", "a search for a step's saddles with the learned potential PET-MAD, 5 runs (175 to 215 atoms): 853 to 6,199 s each on 16 vCPUs (AMD EPYC, Intel Xeon).", "a search for a fragment's poses among spectators with the learned potential PET-MAD (215 atoms): 947 s on 16 vCPUs (AMD EPYC).", "rev-vdW-DF2 search for a saddle and its ends in our DFT code, with the learned potential PET-MAD choosing the steps, 6 runs (215 atoms): 1,054 to 9,834 s each on 16 vCPUs (AMD EPYC, Intel Xeon).", "r²SCAN+rVV10 single point on a slab in our DFT code, with a search for lower electronic states (190 atoms): 832 s on 16 vCPUs (AMD EPYC).", "optB88-vdW single point on a slab in our DFT code, with a search for lower electronic states (190 atoms): 745 s on 16 vCPUs (Intel Xeon).", "RPBE single point on a slab in our DFT code, with a search for lower electronic states (190 atoms): 279 s on 16 vCPUs (Intel Xeon).", "rev-vdW-DF2 single point on a slab in our DFT code, with a search for lower electronic states (190 atoms): 180 s on 16 vCPUs (Intel Xeon).", "r²SCAN+rVV10 single point on a slab in our DFT code, with a search for lower electronic states (215 atoms): 823 s on 32 vCPUs (Intel Xeon).", "optB88-vdW single point on a slab in our DFT code, with a search for lower electronic states (215 atoms): 564 s on 32 vCPUs (Intel Xeon).", "RPBE single point on a slab in our DFT code, with a search for lower electronic states (215 atoms): 192 s on 32 vCPUs (Intel Xeon).", "rev-vdW-DF2 force constants of an adsorbate by finite differences in our DFT code, 5 runs (215 atoms): 2,192 to 2,707 s each on 16 vCPUs (Intel Xeon)."]}